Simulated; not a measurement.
{"formula": "Ga3AlO6", "space_group": "R-3", "property": "point defect", "of": {"defect": "interstitial Ga"}, "method": {"name": "HSE06 supercell at one k-point, with the atoms relaxed from where r²SCAN left them after a search in PBEsol, and corrected for its size, with r²SCAN's changes of energy in a larger supercell of 220 atoms", "program": "VASP 6.6.1, with our DFT code for the band gap and the permittivities, and pydefect 0.10.1 for the correction", "known_error": "This sort of defect wasn't checked systematically, but donors' levels deeper than 0.1 eV were 0.3 eV from measured ones on average, and anion vacancies' 0.5 eV; those tests had no larger supercell and no relaxation in the hybrid."}, "notes": ["Charges from +3 to +1 were calculated, in a supercell of 80 atoms whose images lie 9.9 Å apart. There, at one mean-value k-point, away from Γ, VASP relaxed 19 defect structures with PBEsol, and then, with r²SCAN, the best at each charge that the defect held. A relaxation stops, often at its first step in the second functional, once it is predicted to gain under 4 meV more in the first or 8 meV in the second, and that gain is counted. One that runs out of steps may have up to 50 meV left. The size correction (after Kumagai and Oba) uses a static permittivity of 11.5 to 16.3 by axis.", "Only its likeliest places were calculated, so a lower one may have been missed. Only the nearest neighbours are listed, so longer bonds may be left out.", "The remaining notes are on the crystal's structure and ground state.", "The gap in r²SCAN is typically 20 to 30% too narrow, by our tests."], "caution": "Some of these results are doubtful; see the notes after them.", "values": {"host_band_gap_eV": 5.29, "stable_charges": null, "transition_levels": [{"charges": "+3/+1", "above_valence_band_eV": 4.82, "below_conduction_band_eV": 0.47}, {"charges": "+1/0", "above_valence_band_eV": null, "below_conduction_band_eV": null}]}, "structure": {"cell": {"a": 4.929, "c": 26.675}, "sites": [["Ga", "6c", 0, 0, 0.0737], ["Ga", "6c", 0, 0, 0.1784], ["Ga", "6c", 0, 0, 0.3213], ["Al", "6c", 0, 0, 0.4258], ["O", "18f", 0.001, 0.2994, 0.3759], ["O", "18f", 0.0109, 0.6955, 0.1246]], "relaxed_in": "r²SCAN", "starting_structure": "an ordered model of a disordered alloy, made by putting other elements into a structure from the Materials Project or the Crystallography Open Database and relaxing it with the learned potential PET-OMat"}, "ground_state": {"method": "r²SCAN", "program": "our DFT code", "energy_above_hull_meV_per_atom": 21, "magnetic_order": "none"}, "notes_on_the_results": {"notes": ["VASP then relaxed the perfect cell and four of the defect's structures in HSE06, on the same lattice. The perfect cell's atoms hardly moved. The valence-band top is the perfect cell's highest level, moved by r²SCAN's step from its k-point to the true top. The gap of 5.29 eV is HSE06's by our DFT code on r²SCAN's structure, plus the 0.01 eV by which relaxing widened it at the cell's k-point.", "The study in r²SCAN has these doubts. No charge more negative than +1 was calculated. The defect may rearrange again to take more carriers, so which of those are stable isn't known. The hybrid started only from its structures, so a level beside a charge of 0 isn't settled here either.", "With r²SCAN, VASP also relaxed the states that are stable or nearly so in a larger supercell, of 220 atoms whose images lie 13.0 Å apart, and corrected them likewise. That changed their energies by +0.02 eV at +3, −0.06 eV at +2 and −0.26 eV at +1. HSE06 wasn't run in that cell, and its energies at those charges are given the same changes. A still larger cell might move a level by up to as much again, either way.", "As the Fermi level rises through the gap, the defect's charge seems to go from +3 to +1, then 0. (+3/+1) lies 4.82 eV above the valence-band top and 0.47 eV below the conduction-band bottom. It takes more than one electron at once (negative U), and there the charge +2 lies 0.25 eV higher by a hydrogen-like estimate. (+1/0) is shallow: no supercell had that charge, and a hydrogen-like model with a calculated band mass of 0.3 free-electron masses binds it by roughly 0.024 eV. No negative state was found to be stable in the gap.", "Counting from the valence-band top, the study from r²SCAN's energies, in HSE06's gap of 5.28 eV on r²SCAN's structure, has (+3/+1) at 4.80 eV; (+1/0) shallow, about 0.024 eV from the conduction-band bottom by a hydrogen-like model. Not all of that study's levels are settled.", "At a charge of +3, it has 6 O at 1.94 Å. At a charge of +1, it has 6 O at 2.04 to 2.23 Å and 1 Ga at 2.15 Å.", "The defect's own relaxation in HSE06 gained 0.02 eV at +3, 0.02 eV at +2 and 0.02 eV at +1.", "No run was made at a charge of 0, so a deeper state there isn't ruled out. No run was made at a negative charge, since the search stops where PBEsol shows no level of the defect's own for more electrons, so such a state isn't ruled out.", "HSE06 often makes so wide a gap too narrow, by a few tenths of an eV or, in the widest, by over 2 eV, so levels may lie further from one edge or both than is given, and one just inside the true gap may be missed."]}, "run_times": {"this_property": ["Our DFT code, r²SCAN single point (20 atoms, 50 k-points): 4 s on 4 vCPUs (AMD EPYC).", "Our DFT code, HSE06 single point with band energies (20 atoms, 32 k-points, bands at 2 k-points): 32 s on 16 vCPUs (AMD EPYC).", "Our DFT code, r²SCAN single point with band energies (20 atoms, 108 k-points, bands at 4 k-points): 10 s on 4 vCPUs (AMD EPYC).", "Our DFT code, r²SCAN DFPT Γ-point phonons, permittivity and Born charges with their ground state (20 atoms, 50 k-points, further k-points of its own for the field's response): 22 s on 16 vCPUs (AMD EPYC).", "pydefect, finite-size charge corrections, 35 runs: 2 to 6 s each on 4 vCPUs, summing to 89 s.", "Its runs, timed or not, include those on the perfect crystal, and the semilocal search for the defect's structures."]}}